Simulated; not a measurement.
{"formula": "CdTe", "space_group": "P6_3mc", "property": "point defect", "of": {"defect": "Sb on Te's site"}, "method": {"name": "r²SCAN+rVV10 supercell at one k-point, searched from several starting structures in PBEsol, corrected for its size, and set against HSE06's band edges", "program": "VASP 6.6.1, with our DFT code for the band edges and the permittivity, and pydefect 0.10.1 for the correction", "known_error": "Twenty-four acceptors' levels were 0.26 eV from measured ones on average, and mostly too deep, and localised holes were up to 0.8 eV too deep; formation energies were 0.5 eV off for Schottky and Frenkel pairs, nearly all in halides, and a like calculation of neutral oxygen vacancies was 0.8 eV off."}, "notes": ["Charges from +3 to −1 were calculated, in a supercell of 48 atoms whose images lie 11.9 Å apart. There, at one mean-value k-point, away from Γ, VASP relaxed 17 defect structures with PBEsol, and then, with r²SCAN+rVV10, the best at each charge that the defect held. A relaxation stops, often at its first step in the second functional, once it is predicted to gain under 4 meV more in the first or 8 meV in the second, and that gain is counted. One that runs out of steps may have up to 50 meV left. The size correction (after Kumagai and Oba) uses a static permittivity of 10.0 to 10.4 by axis.", "The remaining notes are on the crystal's structure and ground state.", "The gap in r²SCAN+rVV10 is typically 20 to 30% too narrow, by our tests.", "With spin–orbit coupling a gap in r²SCAN+rVV10 is usually too narrow, so it needn't be nearer the real one than the gap without."], "caution": "Some of these results are doubtful; see the notes after them.", "structure": {"cell": {"a": 4.605, "c": 7.55}, "sites": [["Cd", "2b", "1/3", "2/3", 0], ["Te", "2b", "1/3", "2/3", 0.3742]], "relaxed_in": "r²SCAN+rVV10", "starting_structure": "a calculated one from the Materials Project"}, "values": {"host_band_gap_eV": 1.61, "stable_charges": [0, -1], "further_charges_may_be_stable": true, "transition_levels": [{"charges": "0/-1", "above_valence_band_eV": 0.48, "below_conduction_band_eV": 1.14}], "formation_energy_with_fermi_level_at_valence_band_top_eV": {"+2": 1.7, "+1": 1.26, "0": 0.94, "-1": 1.41}, "formation_energy_with_fermi_level_in_mid_gap_eV": 0.61, "growth_for_these_energies": {"favours_the_defect": "most", "chemical_potentials_from_elements_at_0_K_eV": {"Sb": -0.16, "Te": -1.03}, "in_equilibrium_with": ["solid CdSb from the Materials Project"]}, "unpaired_electrons": {"0": 1, "-1": 0}}, "measured": ["Measured on CdTe (F-43m): defect level above the valence band 0.262 eV (for Sb, acceptor, probably Te site, conductivity vs temperature).", "Measured on CdTe (F-43m): defect level above the valence band 0.28 eV (for Sb, acceptor ionization energy, Te site).", "Measured on CdTe (F-43m): defect level above the valence band 0.262 eV (single crystal, for Sb, acceptor, probably Sb on Te site, temperature-dependent conductivity)."], "ground_state": {"method": "r²SCAN+rVV10", "program": "our DFT code", "energy_above_hull_meV_per_atom": 0, "magnetic_order": "none"}, "notes_on_the_results": {"notes": ["Aligned by the mean electrostatic potential, HSE06's valence-band top lies 0.22 eV below r²SCAN+rVV10's, and its conduction-band bottom 0.18 eV above r²SCAN+rVV10's, whose gap is 1.21 eV with the supercell's settings. These values leave out spin–orbit coupling, which narrows the ground state's gap by 0.26 eV. Unless it is said below, a deep level stays put while those edges move, so its depth changes by that edge's shift.", "At the level (0/−1) the hole is localised on a single Sb (one with 4 Cd neighbours), though it is at the point of spreading. Its energy is taken from the orbital that it empties, in the distorted cell with that orbital filled, since r²SCAN would spread it out, and moves with the valence-band top from r²SCAN to HSE06. In our tests holes that spread this far over their neighbours came out 0.2 to 0.3 eV too deep in a cell of the usual size. It isn't known whether the defect can turn positive, since no starting structure put a second hole into the first one's distortion.", "At a charge of −1, it has 4 Cd at 2.73 Å, where Te had 4 Cd at 2.82 Å. At a charge of 0 the defect has the localised hole. 33% of its orbital is on one Sb, with 10% on one Cd and 12% in all on two Te, up to 4.6 Å away. The Sb's 4 bonds to Cd, of 2.73 Å, lengthen by between 0.02 and 0.25 Å.", "At a charge of +1 it or the atoms near it can rearrange, but the best such structure that was found misses being stable by 0.33 eV where it comes nearest: it has 3 Cd at 2.72 to 2.82 Å and 1 Te at 3.02 Å, where Te had 4 Cd at 2.82 Å (of which 1 Cd is now 4.61 Å away), and lies 1.1 Å off the site, and 2 Cd atoms have moved 0.8 to 0.9 Å off their sites.", "The following capture's numbers are only for information, and aren't settled, since the carrier is loosely trapped, and in GaN such a one's emission came out 0.8 eV too low. At a charge of 0 the defect can capture an electron from the conduction-band bottom, which frees 1.14 eV. The atoms then move, by 3.9 amu^½ Å in mass-weighted distance, and give 0.35 eV to phonons, so the emission peaks at 0.78 eV. Of that relaxation, 0.07 eV is the correction for the cell's size, mostly for the ions' polarisation beyond it. The motion and its forces are only those within the cell. By the forces that set off that motion, the phonons' mean energy is 16 meV, and so the Huang–Rhys factor is 23. That makes the band 0.18 eV wide at half its height in the cold, and 0.32 eV at 300 K. The two states' parabolas cross 0.43 eV up, which is the classical barrier to capture without light. Any error in HSE06's gap passes into these energies.", "With the Fermi level at the valence-band top, the formation energy is 2.38 eV at a charge of +3. By these runs that charge is never stable, and in a larger cell the defect may not keep it.", "With the Fermi level less than 0.20 eV below the conduction-band bottom its energy is below zero, so it would form until it had pushed the Fermi level back.", "At a charge of +2, where it isn't stable, the last carriers may be the band's own, which only so small a cell holds near the defect. Only the nearest neighbours are listed, so longer bonds may be left out.", "Another form of this crystal is 3 meV per atom lower, so this one may be unstable to a distortion that this supercell can't hold."]}, "run_times": {"this_property": ["Our DFT code, r²SCAN single point, 2 runs (4 atoms): 6 s (75 k-points) and 7 s (320 k-points) on 4 vCPUs (AMD EPYC).", "Our DFT code, r²SCAN single point with band energies, 3 runs (4 atoms): from 6 s (75 k-points, bands at 3 k-points) to 10 s (75 k-points, bands at 60 k-points) on 4 vCPUs, summing to 22 s.", "Our DFT code, HSE06 single point (4 atoms, 144 k-points): 20 s on 16 vCPUs (AMD EPYC).", "Our DFT code, r²SCAN DFPT Γ-point phonons, permittivity and Born charges with their ground state (4 atoms, 196 k-points, 600-point k-mesh for the density and further k-points of its own for the field's response): 91 s on 4 vCPUs (AMD EPYC).", "pydefect, finite-size charge corrections, 24 runs: 1 to 3 s each on 4 vCPUs, summing to 48 s.", "Its runs, timed or not, include those on the perfect crystal, and any on an element, but not those behind its hull of competing phases."]}}